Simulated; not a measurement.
{"formula": "Sn2P2S6", "space_group": "Pc", "property": "Seebeck coefficient against doping and temperature", "of": {"carriers": "electrons"}, "method": {"name": "Boltzmann equation at a constant relaxation time, on HSE06's bands with spin–orbit coupling, as our own script fitted them to its levels and r²SCAN's", "program": "The DFT code and BoltzTraP2 26.3.1", "known_error": "In our only tests with gaps over 1 eV in r²SCAN, on three oxides and TiCoSb, whose gaps reach 2.2 eV, it fell short of all 14 measured coefficients, typically by a third. Our checks add no k-points between the lines that a note describes, so a value can occasionally be off by several times what they show, above all where many bands cross near an edge, as in a supercell."}, "notes": ["Each mass is that of one parabolic band with as many electrons and the same conductivity or Seebeck coefficient.", "The values without an axis are for grains of all orientations side by side. In so low a symmetry the axes are the conductivity's principal ones, which are found anew at each doping and temperature.", "While one sign of carrier conducts, the coefficient depends on how the relaxation time changes with energy, and not on its length. The second set of values has scattering in proportion to the density of states, which in doped crystals missed measurements by more, nearly always falling short, and sometimes had the wrong sign.", "The highest power factor is sought among the dopings of 10¹⁷ to 10²¹ per cm³ that give the coefficient the carriers' own sign, and leave the Fermi level within 0.5 eV of the gap.", "Doping only moves the Fermi level in the static crystal's bands, which is crude at 10²¹ per cm³. Phonon drag and polarons are left out, and whether the crystal can be so doped or so heated isn't calculated.", "The remaining notes are on the crystal's structure and ground state.", "The gap in r²SCAN is typically 20 to 30% too narrow, by our tests."], "caution": "The crystal's structure or ground state is in some doubt; see the notes after the results.", "values": {"net_doping_per_cm3": [1e+18, 1e+19, 1e+20, 1e+21], "seebeck_coefficient_microvolt_per_K": {"300 K": [-535, -338, -148, -32], "600 K": [-609, -411, -216, -63], "900 K": [-657, -459, -263, -93]}, "seebeck_coefficient_with_scattering_by_density_of_states_microvolt_per_K": {"300 K": [-493, -300, -126, 24], "600 K": [-568, -370, -175, 8], "900 K": [-606, -408, -210, -21]}, "seebeck_coefficient_by_axis_microvolt_per_K": {"best conducting": {"300 K": [-535, -337, -145, -23], "600 K": [-604, -405, -210, -49], "900 K": [-647, -449, -253, -78]}, "second": {"300 K": [-538, -342, -154, -52], "600 K": [-627, -429, -236, -90], "900 K": [-684, -486, -291, -121]}, "third": {"300 K": [-535, -339, -158, -50], "600 K": [-621, -423, -229, -88], "900 K": [-676, -478, -283, -118]}}, "conductivity_over_relaxation_time_1e18_per_ohm_m_s": {"300 K": [0.038, 0.38, 3.7, 27], "600 K": [0.035, 0.35, 3.4, 23], "900 K": [0.029, 0.29, 2.8, 20]}, "conductivity_over_relaxation_time_by_axis_1e18_per_ohm_m_s": {"best conducting": {"300 K": [0.085, 0.85, 8.4, 53], "600 K": [0.076, 0.76, 7.4, 45], "900 K": [0.062, 0.61, 5.9, 38]}, "second": {"300 K": [0.019, 0.19, 1.9, 19], "600 K": [0.019, 0.19, 1.9, 17], "900 K": [0.017, 0.17, 1.7, 15]}, "third": {"300 K": [0.0094, 0.093, 0.93, 7.8], "600 K": [0.0092, 0.092, 0.91, 7.3], "900 K": [0.0082, 0.082, 0.81, 6.5]}}, "fermi_level_above_the_conduction_band_bottom_eV": {"300 K": [-0.09, -0.03, 0.05, 0.25], "600 K": [-0.24, -0.12, 0.01, 0.23], "900 K": [-0.42, -0.24, -0.05, 0.2]}, "conductivity_mass_in_electron_masses": {"300 K": [0.75, 0.75, 0.76, 1.1], "600 K": [0.81, 0.81, 0.83, 1.2], "900 K": [0.97, 0.97, 1.0, 1.4]}, "seebeck_mass_in_electron_masses": {"300 K": [1.4, 1.4, 1.3, 1.1], "600 K": [1.2, 1.2, 1.2, 1.1], "900 K": [1.2, 1.2, 1.2, 1.1]}, "highest_power_factor_over_relaxation_time_1e10_W_per_m_K2_s": {"300 K": 8.2, "600 K": 17, "900 K": 24}, "doping_at_that_power_factor_per_cm3": {"300 K": 9e+19, "600 K": 2e+20, "900 K": 3e+20}, "seebeck_coefficient_at_that_power_factor_microvolt_per_K": {"300 K": -160, "600 K": -164, "900 K": -174}, "gap_of_these_bands_eV": 2.77}, "structure": {"cell": {"a": 6.601, "b": 7.577, "c": 11.885, "beta": 123.88}, "sites": [["Sn", "2a", 0, 0.1042, 0], ["Sn", "2a", 0.4599, 0.3623, 0.5175], ["P", "2a", 0.08, 0.3628, 0.6414], ["P", "2a", 0.3289, 0.1435, 0.7708], ["S", "2a", 0.101, 0.0527, 0.2494], ["S", "2a", 0.3121, 0.4507, 0.1524], ["S", "2a", 0.4889, 0.0681, 0.6723], ["S", "2a", 0.5569, 0.2309, 0.9612], ["S", "2a", 0.8575, 0.2513, 0.4562], ["S", "2a", 0.905, 0.4525, 0.726]], "relaxed_in": "r²SCAN", "starting_structure": "a measured one from the Crystallography Open Database"}, "ground_state": {"method": "r²SCAN", "program": "dft", "energy_above_hull_meV_per_atom": 0, "magnetic_order": "none"}, "notes_on_the_results": {"notes": ["The bands are r²SCAN's, corrected by a fit to HSE06's own levels at 35 k-points. Near the edges the fit misses a point that is left out of it by about 3 meV, on average.", "The bands have a gap of 2.77 eV, against a gap of 2.34 eV in r²SCAN with spin–orbit coupling.", "Within 0.3 eV of their bottom, the conduction bands have minima at a point near k = (0.5, 0.21, −1) (2 valleys, in one spin–orbit branch), at the zone-boundary point k = (0.5, 0, −1) (one valley, in one spin–orbit branch, 0.02 eV higher), at a point near k = (0, 0.23, 0) (2 valleys, in one spin–orbit branch, 0.19 eV higher), at Γ (one valley, in one spin–orbit branch, 0.21 eV higher) and further off at other points. Here k is in the reciprocal axes of the conventional cell. Valleys with a barrier of under 15 meV between them count as one. Where the coupling parts the spins, a valley that is named for a point may lie beside it. Where two bands cross, the interpolation can make the crossing look like a valley.", "The sums count the calculated bands' states within 1.2 eV of the band edges, with BoltzTraP2's limit on the Fermi function's argument (fd._FD_XMAX) set to 60. For the second set, our script finds the mean squared velocity at each energy in bins of 0.005 meV, on up to eight randomly shifted k-meshes.", "BoltzTraP2 interpolated the bands from 1,983 k-points that symmetry leaves distinct, and misses further points near the edges by about 1 meV. The crystal's lattice planes lie up to 9.9 Å apart, so each k-point near a band edge was put on a line of 16 across the zone, at right angles to those planes. As a check, the sums were repeated with lines of half as many, and with a Fourier series that is smoother from one line to the next, each time with other random shifts. That changes the given tables of Seebeck coefficients and conductivities by 3% or less, with a coefficient's size taken as at least 86 μV/K and at most 500.", "The remaining notes are on the crystal's structure and ground state.", "Its volume ends 8% larger than in the measured structure from which it began, which is beyond the usual error."]}, "run_times": {"this_property": ["r²SCAN+SOC single point with band energies, 26 runs (20 atoms, 24 k-points): from 29 s (bands at 5 k-points) to 6.7 min (bands at 92 k-points) on 16 vCPUs, summing to 84 min.", "Gaussian-process model of a hybrid's correction to the bands, 3 runs: 4 to 6 s each on 4 vCPUs (Intel Xeon), summing to 16 s.", "HSE06+SOC single point with band energies, 2 runs (20 atoms, 8 k-points, light settings): 5.8 min (bands at 12 k-points) and 6.2 min (bands at 18 k-points) on 32 vCPUs (AMD EPYC).", "BoltzTraP2, band interpolation and Boltzmann transport, 3 runs (20 atoms, 30 bands): from 25 s (994 irreducible k-points) to 51 s (1,983 irreducible k-points) on 4 vCPUs (AMD EPYC), summing to 2.0 min.", "BoltzTraP2, band interpolation and search for valleys (20 atoms, 30 bands, 420 irreducible k-points): 4 s on 4 vCPUs (AMD EPYC).", "Together these used 29 vCPU-hours."]}}